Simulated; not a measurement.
{"formula": "CoP3", "space_group": "Im-3", "property": "relaxed structure and ground state", "method": {"name": "PBE", "program": "VASP 6.6.1", "in_general": "The crystal is relaxed with density functional theory in VASP, a plane-wave PAW code, using PBE, a GGA functional, with spin. DFT starts from a learned potential's guess (PET-MAD or PET-OMat) where that lies near the starting structure, and from the starting structure too where the guess goes far. A few collinear magnetic orders are tried wherever a moment survives, and the relaxation keeps the starting symmetry unless such an order lowers it. All this is at 0 K, for perfectly ordered crystals, without zero-point energy, spin–orbit coupling, a Hubbard U or long-range dispersion forces. VASP gives the energies, forces and stresses, and our own optimiser moves the atoms and the cell, with the stress corrected for the finite cutoff."}, "values": {"volume_Å3_per_atom": 14.41, "density_g_per_cm3": 4.38, "formation_energy_eV_per_atom": -0.534, "band_gap_eV": 0.0, "magnetic_order": "none"}, "structure": {"cell": {"a": 7.725}, "sites": [["Co", "8c", 0.25, 0.25, 0.25], ["P", "24g", 0, 0.1461, 0.3479]], "relaxed_in": "PBE", "starting_structure": "a measured one from the Crystallography Open Database", "before_relaxation": {"space_group": "Im-3", "cell": {"a": 7.711}, "sites": [["Co", "8c", 0.25, 0.25, 0.25], ["P", "24g", 0, 0.1451, 0.349]]}}, "measured": ["Measured at an unlisted temperature: a = 7.711 Å (Jeitschko et al., Zeitschrift für anorganische und allgemeine Chemie 626, 1112, 2000; COD 1526482). The relaxed volume is 0.6% larger. In the measured cell, the relaxed fractional coordinates put every atom within 0.02 Å of its measured place."], "notes_on_the_results": {"notes": ["Relaxed CoP₃: space group Im-3, 16 atoms in the primitive cell, 14.41 Å³ per atom, 4.38 g/cm³", "Neighbours: Co has 6 P at 2.22 Å [CoP₆ octahedron, angles 84 to 96°]. P has 2 Co at 2.22 Å and 2 P at 2.26 and 2.35 Å. The shortest Co–Co distance is 3.86 Å.", "Formation energy: −0.534 eV per atom, from ferromagnetic hcp Co (space group P6_3/mmc) and black P (space group Cmce; measured enthalpies start from red P or else from white P, which lies higher).", "Magnetism: no moments. No lower state came from starting with parallel spins.", "Band gap (PBE): none, as the valence and conduction bands overlap, by at least 0.12 eV. The density of states at the Fermi level, averaged over about 0.1 eV, is 0.03 per eV per atom."]}, "run_times": {"this_calculation": ["VASP, PBE single point, 4 runs (16 atoms): from 25 s (5×5×5 k-mesh, light settings) to 57 s (5×5×5 k-mesh, spin-polarised, light settings) on 32 vCPUs, summing to 2.6 min.", "The learned potential PET-OMat, finite-difference Hessian to precondition DFT's relaxation (16 atoms): 10 s on 4 vCPUs (Intel Xeon).", "VASP, PBE relaxation (16 atoms, 5×5×5 k-mesh, 2 steps): 60 s on 32 vCPUs (AMD EPYC).", "VASP, PBE single point with band energies (16 atoms, 6×6×6 k-mesh, bands at 160 k-points): 3.9 min on 32 vCPUs (AMD EPYC).", "Together these used 4.0 vCPU-hours."]}}